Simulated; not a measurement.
{"formula": "La11Mn3C18", "space_group": "R-3", "property": "magnetic ground state among collinear orders", "method": {"name": "r²SCAN", "program": "dft", "known_error": "On insulators without a U in our tests, it told rightly whether a magnet has a net moment or is an antiferromagnet in 124 of 135, missed measured ordered moments by 0.4 μB on average, and gave an order to 9 of 22 that really have none. Its competing phases and elements may have used one too. Put on one zero, their energies agreed within 0.13 meV per atom in nine of ten, but about one magnetic run in fifty ended in another state."}, "notes": ["In an intermetallic compound, boride, carbide or silicide of a transition metal, the gap in r²SCAN can be too wide as well as too narrow."], "structure": {"cell": {"a": 15.227, "c": 15.966}, "sites": [["La", "6c", 0, 0, 0.1348], ["La", "6c", 0, 0, 0.3615], ["La", "18f", 0.0843, 0.2417, 0.419], ["La", "18f", 0.0889, 0.5151, 0.7474], ["La", "18f", 0.0899, 0.2421, 0.7512], ["Mn", "18f", 0.0039, 0.3285, 0.2498], ["C", "18f", 0.0434, 0.2477, 0.5849], ["C", "18f", 0.0471, 0.2387, 0.2492], ["C", "18f", 0.0486, 0.2532, 0.9164], ["C", "18f", 0.0661, 0.1611, 0.2489], ["C", "18f", 0.0823, 0.1873, 0.9163], ["C", "18f", 0.0841, 0.1877, 0.5849]], "relaxed_in": "r²SCAN", "starting_structure": "a measured one from the Crystallography Open Database"}, "values": {"magnetic_order": "none", "kind_of_order_is_decided_in_this_method": true, "net_moment_μB_per_formula_unit": 0.0}, "ground_state": {"method": "r²SCAN", "program": "dft", "energy_above_hull_meV_per_atom": 0}, "notes_on_the_results": {"notes": ["No moments survive from a start with parallel spins."]}}